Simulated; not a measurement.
{"formula": "Rb2CuTaSe4", "space_group": "Fddd", "property": "self-trapping of a carrier as a small polaron", "of": {"carrier": "electron"}, "method": {"name": "r²SCAN+rVV10 supercell at one k-point, searched from several distortions in PBEsol, with the carrier's self-interaction avoided by taking its energy from an orbital of the distorted, neutral cell and its forces from a run with a twentieth of it", "program": "VASP 6.6.1, with our DFT code for the permittivities", "known_error": "In 34 cases in oxides and halides, of which only three were free holes, it agreed with measurement on whether a carrier traps itself."}, "notes": ["A starting distortion around a single atom was calculated for Ta, and for no other element.", "The values leave out spin–orbit coupling.", "The remaining notes are on the crystal's structure and ground state.", "r²SCAN+rVV10 puts Cu's and Ag's filled d levels too high, so such a compound's gap is typically 0.6 to 1.1 eV too narrow, and can close."], "structure": {"origin_choice": 2, "cell": {"a": 5.737, "b": 13.816, "c": 24.436}, "sites": [["Rb", "16g", 0.125, 0.125, 0.4457], ["Cu", "8a", 0.125, 0.125, 0.125], ["Ta", "8b", 0.125, 0.125, 0.625], ["Se", "32h", 0.1198, 0.2747, 0.9314]], "relaxed_in": "r²SCAN+rVV10", "starting_structure": "a measured one from the Crystallography Open Database"}, "values": {"trapping_energy_eV": 0.0}, "ground_state": {"method": "r²SCAN+rVV10", "program": "our DFT code", "energy_above_hull_meV_per_atom": 0, "magnetic_order": "none"}, "notes_on_the_results": {"notes": ["The supercell has 48 atoms, and its images lie 11.0 Å apart. In that cell, at one mean-value k-point, away from Γ, VASP relaxed one starting distortion with PBEsol, in which it never bound the electron, and then that one with r²SCAN+rVV10. In r²SCAN+rVV10, at that k-point, the undistorted cell's lowest empty orbital is 76% on Ta, 15% on Se and 6% on Rb, counting only what lies within spheres about the atoms, which would miss much of it if it is s-like.", "No self-trapped electron was found. From the likeliest starting structure it spread too far to count as localised in both functionals, even when the forces that it exerts on the atoms were artificially increased. So the trapping energy is given as 0. A large polaron, wider than the cell, isn't ruled out."]}, "run_times": {"this_property": ["Our DFT code, r²SCAN single point, 2 runs (16 atoms): 17 s (20 k-points) and 29 s (80 k-points) on 4 vCPUs (AMD EPYC).", "Our DFT code, r²SCAN single point with band energies, 2 runs (16 atoms, 20 k-points): 12 s (bands at 27 k-points) and 17 s (bands at 64 k-points) on 16 vCPUs (AMD EPYC).", "Our DFT code, r²SCAN DFPT Γ-point phonons, permittivity and Born charges with their ground state (16 atoms, 40 k-points, further k-points of its own for the field's response): 76 s on 16 vCPUs (Intel Xeon).", "pydefect, finite-size charge corrections, 2 runs: 3 s each on 4 vCPUs (AMD EPYC)."]}}